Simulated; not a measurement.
{"formula": "Mg2As2O7", "space_group": "C2/m", "property": "Seebeck coefficient against doping and temperature", "of": {"carriers": "electrons"}, "method": {"name": "Boltzmann equation at a constant relaxation time, on r²SCAN's bands with spin–orbit coupling", "program": "The DFT code and BoltzTraP2 26.3.1"}, "notes": ["BoltzTraP2 interpolated the bands from 220 k-points that symmetry leaves distinct, and misses further points near the edges by about 1 meV.", "Each mass is that of one parabolic band with as many electrons and the same conductivity or Seebeck coefficient.", "The values without an axis are for grains of all orientations side by side. In so low a symmetry the axes are the conductivity's principal ones, which are found anew at each doping and temperature.", "While one sign of carrier conducts, the coefficient depends on how the relaxation time changes with energy, and not on its length. The second set of values has scattering in proportion to the density of states, which in doped crystals missed measurements by more, nearly always falling short, and sometimes had the wrong sign.", "The highest power factor is sought among the dopings of 10¹⁷ to 10²¹ per cm³ that give the coefficient the carriers' own sign, and leave the Fermi level within 0.5 eV of the gap.", "Doping only moves the Fermi level in the static crystal's bands, which is crude at 10²¹ per cm³. Phonon drag and polarons are left out, and whether the crystal can be so doped or so heated isn't calculated.", "The remaining notes are on the crystal's structure and ground state.", "The gap in r²SCAN is typically 20 to 30% too narrow, by our tests."], "caution": "Some of these results are doubtful; see the notes after them.", "values": {"net_doping_per_cm3": [1e+18, 1e+19, 1e+20, 1e+21], "seebeck_coefficient_microvolt_per_K": {"300 K": [-383, -194, -59, null], "600 K": [-474, -279, -110, null], "900 K": [-528, -331, -151, null]}, "seebeck_coefficient_with_scattering_by_density_of_states_microvolt_per_K": {"300 K": [-333, -152, -36, null], "600 K": [-423, -230, -73, null], "900 K": [-475, -280, -106, null]}, "seebeck_coefficient_by_axis_microvolt_per_K": {"best conducting": {"300 K": [-383, -194, -60, null], "600 K": [-474, -279, -111, null], "900 K": [-528, -332, -151, null]}, "second": {"300 K": [-383, -194, -59, null], "600 K": [-474, -279, -110, null], "900 K": [-527, -331, -151, null]}, "third": {"300 K": [-383, -194, -59, null], "600 K": [-473, -278, -110, null], "900 K": [-527, -331, -150, null]}}, "conductivity_over_relaxation_time_1e18_per_ohm_m_s": {"300 K": [0.065, 0.65, 6.1, null], "600 K": [0.063, 0.63, 5.9, null], "900 K": [0.061, 0.6, 5.8, null]}, "conductivity_over_relaxation_time_by_axis_1e18_per_ohm_m_s": {"best conducting": {"300 K": [0.075, 0.74, 7.0, null], "600 K": [0.072, 0.72, 6.8, null], "900 K": [0.07, 0.69, 6.6, null]}, "second": {"300 K": [0.062, 0.61, 5.7, null], "600 K": [0.06, 0.59, 5.6, null], "900 K": [0.057, 0.57, 5.5, null]}, "third": {"300 K": [0.059, 0.59, 5.5, null], "600 K": [0.057, 0.57, 5.4, null], "900 K": [0.055, 0.55, 5.2, null]}}, "fermi_level_above_the_conduction_band_bottom_eV": {"300 K": [-0.05, 0.02, 0.17, null], "600 K": [-0.15, -0.03, 0.16, null], "900 K": [-0.28, -0.1, 0.14, null]}, "conductivity_mass_in_electron_masses": {"300 K": [0.43, 0.43, 0.46, null], "600 K": [0.45, 0.45, 0.47, null], "900 K": [0.47, 0.47, 0.49, null]}, "seebeck_mass_in_electron_masses": {"300 K": [0.42, 0.42, 0.43, null], "600 K": [0.43, 0.43, 0.44, null], "900 K": [0.43, 0.43, 0.44, null]}, "highest_power_factor_over_relaxation_time_1e10_W_per_m_K2_s": {"300 K": 2.7, "600 K": 7.4, "900 K": 13}, "doping_at_that_power_factor_per_cm3": {"300 K": 3e+19, "600 K": 7e+19, "900 K": 1e+20}, "seebeck_coefficient_at_that_power_factor_microvolt_per_K": {"300 K": -129, "600 K": -134, "900 K": -138}, "gap_of_these_bands_eV": 4.31}, "structure": {"cell": {"a": 6.564, "b": 8.528, "c": 4.773, "beta": 103.41}, "sites": [["Mg", "4g", 0, 0.3109, 0], ["As", "4i", 0.2344, 0, 0.4014], ["O", "2c", 0, 0, 0.5], ["O", "4i", 0.4025, 0, 0.7255], ["O", "8j", 0.2338, 0.1639, 0.2093]], "relaxed_in": "r²SCAN", "starting_structure": "a measured one from the Crystallography Open Database"}, "ground_state": {"method": "r²SCAN", "program": "dft", "energy_above_hull_meV_per_atom": 0, "magnetic_order": "none"}, "notes_on_the_results": {"notes": ["The bands have a gap of 4.31 eV, against a gap of 4.31 eV without spin–orbit coupling.", "Within 0.3 eV of their bottom, the conduction bands have minima at Γ (one valley).", "A null Seebeck coefficient at one doping is where the Fermi level would lie over 0.5 eV beyond the gap, which wasn't calculated."], "on_the_method": {"known_error": "In our only tests with gaps over 1 eV in r²SCAN, on three oxides and TiCoSb, whose gaps reach 2.2 eV, it fell short of all 14 measured coefficients, typically by a third."}}, "run_times": {"this_property": ["r²SCAN+SOC single point with band energies, 3 runs (11 atoms, 80 k-points): from 6 s (bands at 40 k-points) to 15 s (bands at 116 k-points) on 16 vCPUs (AMD EPYC), summing to 31 s.", "BoltzTraP2, band interpolation and Boltzmann transport (11 atoms, 9 bands, 220 irreducible k-points): 7 s on 4 vCPUs (AMD EPYC).", "BoltzTraP2, band interpolation and search for valleys (11 atoms, 9 bands, 220 irreducible k-points): 4 s on 4 vCPUs (AMD EPYC).", "Together these used 9.0 vCPU-minutes."]}}